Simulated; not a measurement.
{"formula": "La3Ga5SnO14", "space_group": "P321", "property": "point defect", "of": {"defect": "N on O's site", "site": ["O", "6g", 0.0828, 0.2266, 0.7585]}, "method": {"name": "DD-RSH-CAM supercell at one k-point, with the atoms held where r²SCAN left them after a search in PBEsol, and corrected for its size", "program": "VASP 6.6.1, with our DFT code for the band gap and the permittivities, and pydefect 0.10.1 for the correction", "known_error": "Four deep acceptors' levels were 0.4 to 1.2 eV deeper than measured."}, "notes": ["Only the nearest neighbours are listed, so longer bonds may be left out.", "In our tests on nine oxides of Zn, Cd or main-group metals, DD-RSH-CAM's gap was always wider than the measured one, by 0.7 eV on average. So this gap may be too wide, and levels may lie nearer one edge or both than is given.", "The remaining notes are on the crystal's structure and ground state.", "The gap in r²SCAN is typically 20 to 30% too narrow, by our tests."], "caution": "Some of these results are doubtful; see the notes after them.", "structure": {"cell": {"a": 8.281, "c": 5.167}, "sites": [["La", "3e", 0.4279, 0, 0], ["Ga", "2d", "1/3", "2/3", 0.4697], ["Ga", "3f", 0.7558, 0, 0.5], ["Sn", "1a", 0, 0, 0], ["O", "2d", "1/3", "2/3", 0.8191], ["O", "6g", 0.0828, 0.2266, 0.7585], ["O", "6g", 0.147, 0.6886, 0.3049]], "relaxed_in": "r²SCAN", "starting_structure": "a measured one from the Crystallography Open Database"}, "values": {"host_band_gap_eV": 6.63, "stable_charges": null, "transition_levels": [{"charges": "+3/+2", "above_valence_band_eV": 2.2, "below_conduction_band_eV": 4.43}, {"charges": "+2/0", "above_valence_band_eV": null, "below_conduction_band_eV": null}, {"charges": "0/-1", "above_valence_band_eV": 3.68, "below_conduction_band_eV": 2.95}]}, "ground_state": {"method": "r²SCAN", "program": "our DFT code", "energy_above_hull_meV_per_atom": 0, "magnetic_order": "none"}, "notes_on_the_results": {"notes": ["By its imaginary polar vibration the perfect crystal would distort at 0 K, and these numbers are for the undistorted form.", "Charges from +3 to −1 were calculated, in a supercell of 69 atoms whose images lie 9.8 Å apart. There, at one mean-value k-point, away from Γ, VASP relaxed 17 defect structures with PBEsol, and then, with r²SCAN, the best at each charge that the defect held. A relaxation stops, often at its first step in the second functional, once it is predicted to gain under 4 meV more in the first or 8 meV in the second, and that gain is counted. One that runs out of steps may have up to 50 meV left. The size correction (after Kumagai and Oba) uses a static permittivity taken as 19 to 112 by axis. In our DFT code's perturbation theory with r²SCAN a polar vibration is imaginary, at 20i cm⁻¹, so the crystal has no static permittivity of its own, and that vibration is taken as real and very soft. Of three sites it is on the one that is lowest at a charge of −1, by 0.33 and 0.55 eV in PBEsol. Its other charges were started only there, and on another site its levels may differ.", "VASP then ran DD-RSH-CAM on five of the defect's structures and on the perfect cell, with the atoms held. Those are the states that were stable in r²SCAN or might become so, and the hybrid hasn't tested any other charge. The valence-band top is the perfect cell's highest level, moved by r²SCAN's step from its k-point to the true top, and the gap of 6.6 eV is DD-RSH-CAM's by our DFT code. These values leave out spin–orbit coupling, which hardly changes the ground state's gap. DD-RSH-CAM's share of exact exchange falls from 100% at short range to 26% at long range, which is the inverse of the crystal's electronic permittivity, and is half way between at 0.3 Å.", "The study in r²SCAN has these doubts. The closed shell at a charge of +1 came out unstable beside a stable open one, from whose structure it wasn't started. So a lower form or spin of it may have been missed, and its energy and levels aren't settled. The hybrid ran only on its structures, so a level beside a charge of +1 isn't settled here either.", "As the Fermi level rises through the gap, the defect's charge seems to go from +3 to +2, then 0, then −1. (+3/+2) lies 2.20 eV above the valence-band top and 4.43 eV below the conduction-band bottom. (+2/0) isn't settled, and came out 2.82 eV above the valence-band top and 3.81 eV below the conduction-band bottom. It takes more than one electron at once (negative U), and there the charge +1 lies 0.78 eV higher. (0/−1) lies 3.68 eV above the valence-band top and 2.95 eV below the conduction-band bottom.", "Counting from the valence-band top, the study from r²SCAN's energies, in HSE06's gap of 5.2 eV, has (+3/+2) at 1.03 eV; (+2/0) at 1.66 eV; (0/−1) at 2.31 eV. That puts (+3/+2) 4.15 eV, (+2/0) 3.52 eV and (0/−1) 2.86 eV below HSE06's conduction-band bottom. Not all of that study's levels are settled.", "At a charge of −1, it has 2 Ga at 1.87 to 2.14 Å, 1 Sn at 2.09 Å and 1 La at 2.52 Å, where O had 1 Ga at 1.84 Å, 1 Sn at 2.06 Å and 1 La at 2.44 Å, and lies 0.4 Å off the site. At a charge of 0, with one unpaired electron and 80% of the atoms' spin on one N, it has 1 Ga at 1.88 Å, 1 Sn at 2.11 Å and 1 La at 2.51 Å, where O had 1 Ga at 1.84 Å, 1 Sn at 2.06 Å and 1 La at 2.44 Å. At a charge of +2, with one unpaired electron and 72% of the atoms' spin on one N, it has 1 O at 1.41 Å and 1 Ga at 1.91 Å, where O had 1 Ga at 1.84 Å, 1 Sn at 2.06 Å and 1 La at 2.44 Å (of which 1 La is now 2.80 Å away and 1 Sn is now 2.97 Å away), and lies 0.9 Å off the site. At a charge of +3, it has 2 O at 1.40 to 1.59 Å and 1 Ga at 1.94 Å, where O had 1 Ga at 1.84 Å, 1 Sn at 2.06 Å and 1 La at 2.44 Å (of which 1 La is now 2.74 Å away and 1 Sn is now 2.93 Å away), and lies 0.7 Å off the site, and one O atom has moved 1.6 Å towards the defect's site.", "At a charge of +3, DD-RSH-CAM leaves a force of 1.4 eV/Å, net of any in the perfect cell, on an atom, so that state might gain up to some tenths of an eV by relaxing.", "At a charge of +3 at least one starting structure didn't settle, or rearranged the whole cell, and is left out."]}, "run_times": {"this_property": ["Our DFT code, r²SCAN DFPT permittivity and Born charges with their ground state (23 atoms, 36 k-points, further k-points of its own for the field's response): 46 s on 4 vCPUs (AMD EPYC 9R45).", "Our DFT code, RPA@r²SCAN dielectric matrix at one q-point with its ground state (23 atoms, 2 k-points, 1,280 empty bands, 150 eV screening cutoff): 50 s on 16 vCPUs (Intel Xeon).", "Our DFT code, DD-RSH-CAM single point (23 atoms, 36 k-points): 2.9 min on 16 vCPUs (Intel Xeon).", "Our DFT code, DD-RSH-CAM's screened stand-in single point with band energies (23 atoms, 36 k-points, bands at 1 k-point): 2.0 min on 16 vCPUs (AMD EPYC).", "Our DFT code, r²SCAN single point (23 atoms, 36 k-points): 14 s on 4 vCPUs (AMD EPYC).", "Our DFT code, HSE06 single point with band energies (23 atoms, 36 k-points, bands at 1 k-point): 1.8 min on 16 vCPUs (AMD EPYC).", "Our DFT code, r²SCAN single point with band energies (23 atoms, 72 k-points, bands at 4 k-points): 20 s on 4 vCPUs (AMD EPYC).", "Our DFT code, r²SCAN DFPT Γ-point phonons, permittivity and Born charges with their ground state (23 atoms, 36 k-points, further k-points of its own for the field's response): 80 s on 16 vCPUs (AMD EPYC).", "pydefect, finite-size charge corrections, 22 runs: 2 to 5 s each on 4 vCPUs, summing to 66 s.", "Its runs, timed or not, include those on the perfect crystal, and the semilocal search for the defect's structures."]}}